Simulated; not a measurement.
{"formula": "Ba2MgSnS5", "space_group": "Cmc2_1", "property": "effective masses", "method": {"name": "r²SCAN+rVV10 without spin–orbit coupling or phonons, as the bare bands' conductivity masses, averaged over each edge's carriers at 300 K", "program": "The DFT code and BoltzTraP2 26.3.1"}, "notes": ["A carrier's mass is the harmonic mean over directions.", "The distance to the next band is the least at one k-point, among the states within 0.1 eV of the edge.", "Spin–orbit coupling on its heavy atoms can change the masses markedly."], "caution": "Some of these results are doubtful; see the notes after them.", "structure": {"cell": {"a": 3.997, "b": 18.593, "c": 12.55}, "sites": [["Ba", "4a", 0, 0.1267, 0], ["Ba", "4a", 0, 0.133, 0.3701], ["Mg", "4a", 0, 0.2245, 0.65], ["Sn", "4a", 0, 0.4377, 0.2373], ["S", "4a", 0, 0.0397, 0.6259], ["S", "4a", 0, 0.2941, 0.0266], ["S", "4a", 0, 0.3156, 0.2979], ["S", "4a", 0, 0.3535, 0.6817], ["S", "4a", 0, 0.4984, 0.4029]], "relaxed_in": "r²SCAN+rVV10", "starting_structure": "a calculated one from the Alexandria database"}, "values": {"electron_mass_mₑ": 0.3, "electron_masses_by_direction_mₑ": {"along a": 0.18, "along c": 0.34, "along b": 0.68}, "electron_density_of_states_mass_mₑ": 0.32, "effective_density_of_conduction_states_at_300_K_per_cm3": 4.5e+18, "conduction_bottom_at": "Γ", "distance_to_the_next_conduction_band_eV": 0.7, "hole_mass_mₑ": 2.8, "hole_masses_by_direction_mₑ": {"along a": 1.7, "along c": 2.6, "along b": 13}, "hole_density_of_states_mass_mₑ": 2.8, "effective_density_of_valence_states_at_300_K_per_cm3": 1.2e+20, "valence_top_at": "Γ", "distance_to_the_next_valence_band_eV": 0.0}, "ground_state": {"method": "r²SCAN+rVV10", "program": "dft", "energy_above_hull_meV_per_atom": 72, "magnetic_order": "none"}, "notes_on_the_results": {"notes": ["The gap of these bands, 0.66 eV, is well under HSE06's with spin–orbit coupling, 1.23, so a light band's mass is probably too light.", "The remaining notes are on the crystal's structure and ground state.", "At its size, the gap in r²SCAN+rVV10 is typically 20 to 40% too narrow, by our tests, and can be under half the real one."], "on_the_method": {"known_error": "These bands' gap is far from HSE06's, which our tests don't cover, and a light band's mass can then be off by a factor of two or more."}}, "run_times": {"this_property": ["r²SCAN+rVV10 single point with band energies, 6 runs (18 atoms, 80 k-points): from 17 s (bands at 34 k-points) to 61 s (bands at 320 k-points) on 16 vCPUs (AMD EPYC), summing to 3.6 min.", "BoltzTraP2, band interpolation and Boltzmann transport (18 atoms, 8 bands, 427 irreducible k-points): 12 s on 4 vCPUs (AMD EPYC).", "Together these used 59 vCPU-minutes."]}}